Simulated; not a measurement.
{"formula": "ZnZr4S8", "space_group": "R-3m", "property": "orbital make-up of the electronic states", "method": {"name": "r²SCAN, with Löwdin's projections of the states", "program": "our DFT code", "known_error": "In our tests on 61 crystals, our DFT code and VASP agreed within 0.05 eV on a centre and 1 point on a share nine times in ten, but another choice of orbitals often changes a share by 10 to 60% of itself, and typically moves a centre by 0.1 eV, or by 0.3 for an early metal's d and 0.7 for a metal's p."}, "notes": ["Our DFT code projects the states on free atoms' orbitals, made orthogonal by Löwdin's method, and our own script averages over energy, so counts and shares are approximate.", "A shell's centre is the mean energy of the middle 80% of its filled states, over all its element's atoms, and its marks are the means around their 10% and 90% points. Its count includes its share of the bonds, so a formally empty shell has one too.", "In our tests against measurement (in arXiv:1505.05245 and arXiv:2007.11150), r²SCAN put the d states of Zn and Cd 1.6 to 3.2 eV too high.", "Energies are from the Fermi level, and states are counted down to −17 eV. A shell may have gaps between its marks, so its centre is a mean and needn't be a level. Weight in a distant band can pull a mark far out, and the centre too.", "Densities of states are of both spins, and are converged to about 5%, except beside narrow peaks and in dips. Those at the Fermi level are averaged over about 0.1 eV, so beside a steep edge they take in its tail.", "The rest of the states lies in shells that aren't named, such as most elements' outer s, or in no orbital, as between the atoms. Most metals' empty p shells aren't projected on, so their neighbours' counts and shares take in part of that weight."], "values": {"filled_shells": {"Zn 3d": {"electrons_per_atom": 10.0, "centre_eV": -7.83, "lower_mark_eV": -7.9, "upper_mark_eV": -7.5}, "Zr 4d": {"electrons_per_atom": 2.7, "centre_eV": null, "lower_mark_eV": null, "upper_mark_eV": -0.9}, "S 3p": {"electrons_per_atom": 4.7, "centre_eV": -3.87, "lower_mark_eV": -5.6, "upper_mark_eV": -2.3}}, "states_at_the_fermi_level_per_eV_per_atom": 0.46, "mean_states_per_eV_per_atom_in_ranges_from_the_fermi_level": {"−1.5 to 0 eV": 0.1, "−0.3 to 0 eV": 0.38, "0 to 0.3 eV": 0.35, "0 to 1.5 eV": 0.52}, "shares_at_the_fermi_level_percent": {"Zr 4d": 70, "S 3p": 14, "the rest": 16}, "states_at_the_fermi_level_per_eV_per_atom_of_its_element": {"Zn 3d": 0.005, "Zr 4d": 1.05, "S 3p": 0.1}}, "structure": {"cell": {"a": 7.248, "c": 18.587}, "sites": [["Zn", "3a", 0, 0, 0], ["Zr", "3b", 0, 0, 0.5], ["Zr", "9d", 0.5, 0, 0.5], ["S", "6c", 0, 0, 0.2458], ["S", "18h", 0.1643, 0.8357, 0.0844]], "relaxed_in": "r²SCAN", "starting_structure": "a calculated one from the Alexandria database"}, "ground_state": {"method": "r²SCAN", "program": "our DFT code", "energy_above_hull_meV_per_atom": 88, "magnetic_order": "none"}, "notes_on_the_results": {"notes": ["Part of Zr 4d lies far down, among the s bands, which pull its lower mark down to −10.9 eV, and can pull its centre too, which comes out at −4.33 eV, so neither is given as a value.", "Within 1.5 eV of the Fermi level the density of states, per eV and atom and averaged over about 0.1 eV, is highest (0.79) at +0.70 eV. Unaveraged, it is under 0.002, as in a gap or a very light band, from about −1.58 to −0.83 eV."]}, "run_times": {"this_property": ["Our DFT code, r²SCAN single point with density of states (13 atoms, 6×6×6 k-mesh, 11×11×11 k-mesh for the density of states): 20 s on 16 vCPUs (AMD EPYC)."]}}